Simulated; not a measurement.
{"formula": "Ba2ZnSe2F2", "space_group": "P-4m2", "property": "band gap under pressure", "method": {"name": "r²SCAN, from cells of slightly less and more volume with the shape and atoms relaxed, at 0 K", "program": "dft", "known_error": "In our tests of r²SCAN on nine mostly stiff crystals without moments, the gap's dE/d ln V was on average 1.0 eV from the measured one and its dE/dP 7 meV per GPa, though a soft crystal's error per GPa can be many times that."}, "notes": ["The remaining notes are on the crystal's structure and ground state.", "The gap in r²SCAN is typically 20 to 30% too narrow, by our tests."], "structure": {"cell": {"a": 4.223, "c": 9.198}, "sites": [["Ba", "2g", 0, 0.5, 0.3296], ["Zn", "1a", 0, 0, 0], ["Se", "2g", 0, 0.5, 0.8485], ["F", "1c", 0.5, 0.5, 0.5], ["F", "1d", 0, 0, 0.5]], "relaxed_in": "r²SCAN", "starting_structure": "a calculated one from the Open Quantum Materials Database"}, "values": {"gap_slope_with_pressure_meV_per_GPa": 39.8, "gap_slope_with_log_volume_eV": -2.07, "least_direct_gap_slope_with_log_volume_eV": -2.07, "hydrostatic_bulk_modulus_GPa": 52.0}, "ground_state": {"method": "r²SCAN", "program": "dft", "energy_above_hull_meV_per_atom": 20, "band_gap_eV": 2.28, "magnetic_order": "none"}, "notes_on_the_results": {"notes": ["With 2% less and more volume (steps of 0.02 in ln V), and the shape and atoms relaxed, the pressure changes by +1.08 and −1.00 GPa, which is a bulk modulus of 52.0 GPa. Each 1% of volume changes a by 0.25% and c by 0.50%.", "The r²SCAN gap changes by +38 meV when squeezed and by −45 meV when stretched, so dE/d ln V is −2.07 eV and dE/dP is 39.8 meV per GPa.", "The gap stays direct, so the least direct gap has nearly the same slope."]}, "run_times": {"this_property": ["r²SCAN relaxation in a fixed cell, 7 runs (7 atoms, 256 k-points): from 17 s (1 step) to 30 s (3 steps) on 4 vCPUs (AMD EPYC), summing to 2.6 min.", "r²SCAN single point with band energies, 3 runs (7 atoms, 64 k-points): from 12 s (bands at 24 k-points) to 14 s (bands at 30 k-points) on 4 vCPUs (AMD EPYC), summing to 39 s.", "Together these used 13 vCPU-minutes."]}}